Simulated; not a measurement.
{"formula": "V2O3", "space_group": "R-3c", "property": "relaxed structure and ground state", "method": {"name": "r²SCAN", "program": "VASP 6.6.1", "in_general": "The crystal is relaxed with density functional theory in VASP, a plane-wave PAW code, using r²SCAN, a meta-GGA functional, with spin. DFT starts from a learned potential's guess (PET-MAD or PET-OMat) where that lies near the starting structure, and from the starting structure too where the guess goes far. A few collinear magnetic orders are tried wherever a moment survives, and the relaxation keeps the starting symmetry unless such an order lowers it. All this is at 0 K, for perfectly ordered crystals, without zero-point energy, spin–orbit coupling, a Hubbard U or long-range dispersion forces. VASP gives the energies, forces and stresses, and our own optimiser moves the atoms and the cell, with the stress corrected for the finite cutoff.", "caveats": ["In our tests r²SCAN made most magnetic metals' net moments too large, a few by over half. A weak moment can be several times too large, and even a large one may not be real.", "The ground state's runs didn't search the filling of the open d or f shell, so a state of lower energy, perhaps with a gap, may have been missed."]}, "notes": ["In our tests r²SCAN made most magnetic metals' net moments too large, a few by over half. A weak moment can be several times too large, and even a large one may not be real."], "caution": "Some of these results are doubtful; see the notes after them.", "values": {"volume_Å3_per_atom": 9.92, "density_g_per_cm3": 5.02, "formation_energy_eV_per_atom": -2.672, "cohesive_energy_eV_per_atom": 6.21, "band_gap_eV": 0.0, "magnetic_order": "antiferromagnetic", "net_spin_moment_μB_per_formula_unit": 0.0, "largest_atomic_spin_moment_μB": 1.37}, "structure": {"cell": {"a": 4.962, "c": 13.952}, "sites": [["V", "12c", 0, 0, 0.1537], ["O", "18e", 0.3121, 0, 0.25]], "relaxed_in": "r²SCAN", "starting_structure": "a measured one from the Crystallography Open Database", "before_relaxation": {"space_group": "R-3c", "cell": {"a": 4.942, "c": 14.016}, "sites": [["V", "12c", 0, 0, 0.1533], ["O", "18e", 0.3198, 0, 0.25]]}}, "measured": ["Measured at an unlisted temperature: a = 4.942 Å and c = 14.016 Å (Rozier et al., Zeitschrift für anorganische und allgemeine Chemie 628, 1236, 2002; COD 1532124). The relaxed volume is 0.3% larger. In the measured cell, the relaxed fractional coordinates put every atom within 0.04 Å of its measured place."], "notes_on_the_results": {"notes": ["Relaxed V₂O₃: space group R-3c, 10 atoms in the primitive cell, 9.92 Å³ per atom, 5.02 g/cm³", "Neighbours: V has 6 O (3 at 1.97 and 3 at 2.05 Å) [VO₆ octahedron, angles 82 to 97°]. O has 4 V (2 at 1.97 and 2 at 2.05 Å). The shortest V–V distance is 2.69 Å.", "Formation energy: −2.672 eV per atom, from bcc V (space group Im-3m) and O₂ molecules.", "Cohesive energy: 6.21 eV per atom, from free atoms. The elements' own are V 4.65, O 2.81.", "Magnetism: undecided, since the states that were compared may fill their orbitals differently. The results here are for the one that ends lowest, which is antiferromagnetic, with no net moment. Spins are parallel out to 2.69 Å, and opposed in 2/3 of the V–V pairs at 2.89 Å and in 2/3 at 3.47 Å. The spins form alternating (110) layers, 2.5 Å apart. The moments within atomic spheres, whose radii are about 0.4 of each atom's shortest bond and so grow with it, are V ±1.37 μB.", "This is the lowest state found from 14 collinear starts. On the structure relaxed from parallel spins, rougher runs with fewer k-points give the states these energies in meV per V, by the share of V–V pairs that are opposed: none at 2.74 Å, 1/3 at 2.90 Å and 1/3 at 3.70 Å, −7.0; parallel, 0; this order (none at 2.74 Å, 2/3 at 2.90 Å and 2/3 at 3.70 Å), +1.1; all at 2.74 Å, 1/3 at 2.90 Å and 2/3 at 3.70 Å, +2.8. With each relaxed and with the full k-points, this state lies 23 meV per V below parallel spins. The order that is lowest in the list ends 7.9 meV per V above this one. The list leaves out further states, from +3.0 up.", "This order drops a symmetry axis through the V ions, whose partly filled d level can then take a filling of its orbitals that parallel spins may have missed. So its difference from parallel spins may not be a coupling of the spins and isn't counted as one, and the order is in doubt.", "This order strains the crystal by up to 1.6% and shifts atoms by up to 0.04 Å, which is averaged out in the structure above. Before that averaging, V has 6 O at 1.94 to 2.08 Å.", "Band gap (r²SCAN): none, so it is a metal. The density of states at the Fermi level, averaged over about 0.1 eV, is 0.43 per eV per atom."], "on_the_method": {"caveats": ["This order drops a symmetry axis through the V ions, whose partly filled d level can then take a filling of its orbitals that parallel spins may have missed. So its difference from parallel spins may not be a coupling of the spins and isn't counted as one, and the order is in doubt."]}}, "run_times": {"this_calculation": ["VASP, r²SCAN single point, 11 runs (light settings): from 81 s (10 atoms, 162 k-points) to 47 min (20 atoms, 81 k-points, spin-polarised) on 4 vCPUs (Intel Xeon), summing to 1.9 h.", "VASP, r²SCAN single point, 10 runs (spin-polarised): from 3.5 min (10 atoms, 448 k-points) to 25 min (20 atoms, 100 k-points, light settings) on 16 vCPUs, summing to 2.1 h.", "The learned potential PET-OMat, finite-difference Hessian to precondition DFT's relaxation, 5 runs: from 10 s (10 atoms) to 12 s (20 atoms) on 4 vCPUs (AMD EPYC), summing to 54 s.", "VASP, r²SCAN relaxation, 5 runs (spin-polarised): from 4.5 min (10 atoms, 6×6×6 k-mesh, 3 steps) to 43 min (20 atoms, 96 k-points, 4 steps) on 16 vCPUs (AMD EPYC), summing to 2.4 h.", "VASP, r²SCAN single point with band energies (20 atoms, 224 k-points, bands at 197 k-points, spin-polarised): 34 min on 32 vCPUs (AMD EPYC).", "Together these used 97 vCPU-hours."]}}